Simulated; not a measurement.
{"material": "amorphous SiO₂/largely crystalline HfO₂ with an oxide layer of 75% La and 25% Lu", "family": "dipole layers between amorphous silica and largely crystalline hafnia", "design": {"dopant": "Lu", "codopant": "La", "share": 75}, "added_cations_1e14_per_cm2": {"La": 5.44, "Lu": 1.81}, "method": "Learned potentials made this structure. NEP89 quenched the two films, and PET-MAD relaxed them, and then, with every mass set to 25 u, melted the middle of the stack at 5000 K, held it at 3200 K for 4.5 ps, cooled it to 1400 K in 9 ps and then to 100 K, and relaxed it. r²SCAN at 500 eV (PAW, Γ point, dipole correction) then relaxed it for up to 12 steps, towards 0.12 eV/Å. Atoms tagged 0 stayed where the potentials put them, and those tagged 2 moved as one body. The undoped stacks' and crystalline oxides' values were calculated beforehand in the DFT code, with the same PAW files. A threshold shift is the vacuum step of a blank, which is the same stack with a layer of HfO₂, less this stack's.", "check_against_measurements": "This method missed its check: for six elements, differences between mean shifts were 0.32 V off, where 0.25 was allowed and predicting no change gives 0.44. That supports a large change's direction, and not its size. The other quantities are unchecked. No measured shift was compared for Lu.", "limits": "There is no silicon channel, gate metal or fixed charge, and the layer was put at the interface by hand. The potentials have no explicit long-range electrostatics. PET-MAD's energies favour large dipoles more than r²SCAN's do, so it probably exaggerates differences between layers. The slab's free faces can set its gap. The melt's height is fixed by an assumed volume for each oxide, which the added thickness mostly repeats.", "note": "This is one small glass. Its step scatters from glass to glass by 0.6 to 1.2 V, depending on the layer, so only the mean of many is a prediction. A state's shares are as the DFT code divides it among the atoms, and another division would give other shares.", "zero_of_the_shifts": "The blank only adds HfO₂ to HfO₂, which should shift nothing, yet its vacuum step lies 0.26 ± 0.05 V from that of the stack with no layer, for an unknown cause. So the zero of these shifts is unsure by about that much, and those from the blank were mostly more negative than the measured ones.", "threshold_shift_of_all_cells_V": {"mean": -0.518, "standard_error": 0.065, "cells": 128, "mean_from_the_stack_with_no_layer": -0.254}, "r2SCAN": {"vacuum_step_hafnia_less_silica_eV": -1.727, "slab_gap_eV": 3.324, "highest_filled_state_shares": {"O": 0.93, "Si": 0.01, "Hf": 0.02, "La": 0.04, "Lu": 0.0}, "lowest_empty_state_shares": {"O": 0.42, "Si": 0.0, "Hf": 0.54, "La": 0.03, "Lu": 0.0}, "threshold_shift_V": 0.082, "largest_force_left_eV_per_angstrom": 0.262, "dopants": {"La": {"effective_coordination_number": 6.22, "oxygen_bond_angstrom": 2.47, "share_of_its_oxygens_on_Si": 0.56, "share_of_its_oxygens_on_Hf": 0.62}, "Lu": {"effective_coordination_number": 6.32, "oxygen_bond_angstrom": 2.273, "share_of_its_oxygens_on_Si": 0.86, "share_of_its_oxygens_on_Hf": 0.43}}, "Si_O_Si_bridges": 36, "oxygens_on_one_Si": 24, "O_O_bonds": 0}, "structure_from_the_learned_potentials": {"cell_angstrom": [10.5, 10.5, 29.0], "elements": "O O O O O O Si Si Si O O O Si O Si Si Si Si O O O O O Si O O O Si O O Si O O O Si O O O Si O O Si O O O O O Si Si O Si O O O O O Si O O Si O Si O Si Si Si O O Si O O O O Hf Hf O Hf Hf O O Hf O O O Hf O O O O O O O Hf O Hf O O O O O Hf Hf O O O Hf Hf Hf O Hf O Hf O O O Hf O Hf O O O O O Hf O O O O O Hf O O Hf O Hf O O O Hf O O Hf Hf O O La La La O O O Lu La O La O O La O O Lu O O O", "tags": "11001100000011010001100001110101101101101100000100001011100001010101011112222112122221212122212121222122211211112112121221211112221211111111221211111111111111111111", "positions_angstrom": [[1.182, 8.871, 14.505], [3.476, 5.495, 10.653], [2.245, 6.961, 5.833], [9.739, 0.756, 5.046], [1.173, 1.453, 11.228], [7.642, 10.295, 9.472], [4.377, 3.445, 6.614], [8.325, 4.834, 6.395], [2.793, 5.748, 6.761], [3.972, 4.904, 5.982], [1.731, 2.239, 8.684], [9.006, 8.667, 5.374], [7.111, 5.104, 17.026], [5.47, 8.06, 12.141], [6.05, 4.673, 8.622], [8.657, 0.665, 10.404], [5.438, 9.182, 6.45], [8.047, 7.608, 6.171], [8.058, 1.578, 6.817], [1.331, 4.681, 12.115], [3.841, 8.009, 10.004], [2.16, 9.079, 7.584], [0.265, 2.458, 6.623], [9.608, 6.411, 8.406], [4.755, 3.789, 8.175], [7.027, 4.008, 9.765], [9.916, 7.854, 12.707], [3.67, 1.805, 14.178], [3.973, 8.956, 5.775], [8.781, 8.598, 15.472], [6.451, 1.424, 6.695], [9.706, 1.499, 9.435], [5.324, 7.386, 19.786], [10.213, 9.863, 7.253], [7.78, 3.552, 11.132], [9.287, 4.028, 11.46], [1.187, 9.284, 5.176], [5.584, 6.077, 9.267], [2.593, 5.735, 12.01], [9.506, 5.06, 7.507], [9.486, 6.26, 9.987], [2.387, 9.588, 15.321], [5.422, 9.258, 8.094], [1.712, 4.614, 7.233], [3.032, 2.526, 6.5], [6.487, 8.022, 6.044], [5.645, 2.652, 5.983], [4.037, 6.503, 9.507], [9.346, 2.083, 5.957], [3.34, 6.514, 8.074], [2.411, 8.58, 6.048], [6.914, 4.845, 7.241], [3.962, 2.525, 15.599], [8.411, 7.38, 7.78], [0.894, 10.001, 9.502], [2.659, 2.767, 13.42], [0.808, 1.249, 9.674], [0.404, 7.352, 8.177], [8.251, 6.157, 5.458], [1.647, 2.975, 7.255], [6.047, 0.08, 5.891], [4.514, 8.914, 11.133], [5.942, 1.275, 8.228], [7.407, 9.258, 14.969], [10.173, 9.781, 5.632], [6.073, 10.384, 9.076], [8.738, 3.546, 5.473], [5.25, 10.215, 10.453], [0.667, 8.96, 8.197], [3.58, 5.696, 13.314], [3.44, 9.538, 12.151], [5.135, 1.34, 13.584], [5.987, 5.538, 15.892], [1.807, 4.426, 22.421], [8.804, 4.42, 22.427], [0.056, 0.284, 22.13], [0.061, 7.009, 23.523], [9.253, 2.908, 15.934], [3.746, 9.154, 18.457], [7.059, 5.535, 22.143], [0.117, 8.476, 19.838], [7.059, 0.286, 22.137], [5.31, 5.866, 23.954], [0.04, 3.006, 21.939], [3.557, 1.756, 23.522], [8.618, 4.849, 16.441], [1.806, 0.616, 23.94], [8.926, 1.608, 19.966], [5.304, 3.054, 23.907], [5.233, 3.865, 20.219], [1.816, 8.309, 23.886], [3.575, 8.258, 21.934], [0.052, 1.758, 23.522], [0.58, 3.338, 15.156], [3.566, 7.012, 23.522], [6.767, 3.739, 17.886], [8.811, 8.307, 23.9], [10.304, 3.28, 17.897], [1.812, 5.87, 23.946], [1.799, 3.056, 23.889], [5.311, 9.671, 22.418], [10.482, 2.837, 19.837], [8.807, 0.611, 23.947], [3.56, 0.286, 22.128], [5.316, 8.308, 23.897], [7.105, 3.036, 19.808], [8.484, 0.191, 18.61], [5.31, 4.42, 22.43], [7.182, 9.033, 18.389], [7.286, 1.874, 13.478], [1.675, 1.768, 19.68], [10.177, 7.37, 14.682], [5.302, 0.611, 23.945], [8.787, 4.192, 20.275], [1.989, 9.468, 20.326], [7.055, 1.758, 23.529], [8.661, 1.242, 16.944], [8.806, 9.67, 22.42], [7.304, 10.302, 13.73], [8.814, 5.864, 23.951], [3.565, 3.007, 21.941], [1.622, 4.263, 20.282], [3.563, 5.533, 22.138], [3.294, 3.297, 19.458], [6.673, 1.252, 19.017], [7.07, 6.359, 18.075], [9.373, 7.019, 19.269], [8.798, 3.054, 23.905], [7.053, 3.004, 21.944], [1.809, 9.675, 22.414], [0.046, 10.012, 18.59], [0.057, 5.532, 22.137], [7.418, 7.631, 19.707], [1.657, 7.113, 19.294], [2.312, 0.194, 18.557], [6.361, 9.966, 16.044], [2.878, 4.381, 17.859], [0.884, 6.372, 15.97], [3.393, 7.879, 19.896], [6.86, 3.804, 12.478], [0.055, 8.257, 21.937], [7.063, 7.011, 23.529], [10.2, 5.998, 11.86], [7.065, 8.256, 21.939], [8.737, 9.287, 20.358], [5.78, 1.688, 16.887], [5.938, 5.947, 13.503], [0.965, 9.464, 12.055], [1.627, 7.031, 11.776], [3.731, 8.654, 15.396], [1.948, 10.317, 16.668], [4.936, 9.58, 13.752], [2.525, 4.443, 15.467], [3.807, 1.588, 18.432], [5.438, 7.947, 17.032], [7.158, 2.729, 15.226], [9.615, 5.66, 13.76], [0.326, 5.542, 18.028], [9.228, 2.093, 13.885], [6.403, 7.984, 14.602], [0.53, 2.836, 12.867], [9.39, 10.325, 11.51], [7.755, 1.867, 11.196], [2.96, 0.315, 14.354]]}, "structure_after_r2SCAN": {"cell_angstrom": [10.5, 10.5, 29.0], "elements": "O O O O O O Si Si Si O O O Si O Si Si Si Si O O O O O Si O O O Si O O Si O O O Si O O O Si O O Si O O O O O Si Si O Si O O O O O Si O O Si O Si O Si Si Si O O Si O O O O Hf Hf O Hf Hf O O Hf O O O Hf O O O O O O O Hf O Hf O O O O O Hf Hf O O O Hf Hf Hf O Hf O Hf O O O Hf O Hf O O O O O Hf O O O O O Hf O O Hf O Hf O O O Hf O O Hf Hf O O La La La O O O Lu La O La O O La O O Lu O O O", "tags": "11001100000011010001100001110101101101101100000100001011100001010101011112222112122221212122212121222122211211112112121221211112221211111111221211111111111111111111", "positions_angstrom": [[0.763, 9.028, 14.529], [3.183, 5.452, 10.62], [2.245, 6.961, 5.833], [9.739, 0.756, 5.046], [1.089, 1.509, 11.206], [7.635, 10.272, 9.452], [4.377, 3.445, 6.614], [8.325, 4.834, 6.395], [2.793, 5.748, 6.761], [3.972, 4.904, 5.982], [1.731, 2.239, 8.684], [9.006, 8.667, 5.374], [6.689, 5.196, 16.944], [5.438, 8.148, 12.187], [6.05, 4.673, 8.622], [8.612, 0.685, 10.382], [5.438, 9.182, 6.45], [8.047, 7.608, 6.171], [8.058, 1.578, 6.817], [1.016, 4.912, 12.426], [3.861, 7.952, 10.024], [2.16, 9.079, 7.584], [0.265, 2.458, 6.623], [9.608, 6.411, 8.406], [4.755, 3.789, 8.175], [7.087, 3.99, 9.676], [9.842, 7.961, 12.676], [3.278, 1.896, 14.054], [3.973, 8.956, 5.775], [8.466, 8.883, 15.553], [6.451, 1.424, 6.695], [9.664, 1.52, 9.409], [4.836, 7.534, 19.634], [10.213, 9.863, 7.253], [7.678, 3.531, 11.099], [9.161, 4.044, 11.516], [1.187, 9.284, 5.176], [5.501, 5.978, 9.401], [2.347, 5.871, 11.991], [9.506, 5.06, 7.507], [9.389, 6.265, 9.973], [1.967, 9.823, 15.239], [5.422, 9.258, 8.094], [1.712, 4.614, 7.233], [3.032, 2.526, 6.5], [6.487, 8.022, 6.044], [5.645, 2.652, 5.983], [3.94, 6.43, 9.553], [9.346, 2.083, 5.957], [3.34, 6.514, 8.074], [2.411, 8.58, 6.048], [6.914, 4.845, 7.241], [3.446, 2.57, 15.517], [8.411, 7.38, 7.78], [0.866, 10.027, 9.485], [2.398, 2.945, 13.252], [0.768, 1.268, 9.654], [0.404, 7.352, 8.177], [8.251, 6.157, 5.458], [1.647, 2.975, 7.255], [6.047, 0.08, 5.891], [4.502, 8.921, 11.11], [5.942, 1.275, 8.228], [7.061, 9.45, 15.036], [10.173, 9.781, 5.632], [6.065, 10.383, 9.07], [8.738, 3.546, 5.473], [5.228, 10.226, 10.435], [0.667, 8.96, 8.197], [3.36, 5.895, 13.257], [3.358, 9.557, 12.05], [4.778, 1.408, 13.587], [5.583, 5.611, 15.803], [1.301, 4.484, 22.3], [8.298, 4.478, 22.306], [-0.451, 0.343, 22.008], [-0.446, 7.068, 23.401], [8.871, 3.009, 15.833], [3.233, 9.266, 18.318], [6.552, 5.593, 22.021], [-0.37, 8.56, 19.703], [6.552, 0.344, 22.015], [4.804, 5.924, 23.832], [-0.466, 3.065, 21.817], [3.05, 1.815, 23.401], [8.198, 4.964, 16.357], [1.299, 0.675, 23.818], [8.459, 1.678, 19.822], [4.798, 3.112, 23.785], [4.742, 3.936, 20.1], [1.309, 8.368, 23.764], [3.068, 8.317, 21.813], [-0.455, 1.816, 23.4], [0.181, 3.517, 15.003], [3.059, 7.07, 23.4], [6.341, 3.825, 17.789], [8.305, 8.365, 23.778], [9.85, 3.374, 17.774], [1.305, 5.928, 23.824], [1.293, 3.114, 23.767], [4.804, 9.73, 22.296], [9.989, 2.938, 19.717], [8.301, 0.67, 23.826], [3.054, 0.344, 22.006], [4.809, 8.366, 23.776], [6.624, 3.085, 19.694], [8.018, 0.268, 18.452], [4.804, 4.479, 22.309], [6.748, 9.084, 18.263], [6.962, 1.943, 13.413], [1.182, 1.874, 19.571], [9.704, 7.597, 14.617], [4.796, 0.67, 23.824], [8.281, 4.26, 20.168], [1.494, 9.56, 20.21], [6.548, 1.816, 23.408], [8.257, 1.332, 16.817], [8.3, 9.729, 22.299], [6.959, 10.384, 13.711], [8.307, 5.922, 23.83], [3.058, 3.065, 21.82], [1.111, 4.364, 20.157], [3.056, 5.592, 22.016], [2.797, 3.414, 19.316], [6.208, 1.319, 18.866], [6.591, 6.425, 18.01], [8.918, 7.093, 19.121], [8.292, 3.113, 23.784], [6.546, 3.063, 21.823], [1.302, 9.734, 22.293], [-0.421, 10.076, 18.441], [-0.449, 5.59, 22.015], [6.965, 7.7, 19.592], [1.184, 7.211, 19.146], [1.849, 0.332, 18.445], [5.95, 10.166, 16.024], [2.403, 4.504, 17.718], [0.388, 6.438, 15.712], [2.895, 7.994, 19.757], [6.654, 3.798, 12.347], [-0.452, 8.315, 21.815], [6.557, 7.07, 23.407], [9.902, 6.111, 11.873], [6.558, 8.314, 21.818], [8.263, 9.366, 20.237], [5.308, 1.857, 16.746], [6.06, 6.058, 13.478], [0.935, 9.526, 12.025], [1.399, 7.118, 11.539], [3.328, 8.926, 15.357], [1.533, 10.647, 16.529], [4.655, 9.655, 13.747], [2.181, 4.613, 15.19], [3.349, 1.713, 18.347], [4.994, 8.061, 16.965], [6.807, 2.874, 15.113], [8.571, 6.108, 13.543], [-0.074, 5.623, 17.841], [8.89, 2.132, 13.833], [6.114, 8.121, 14.726], [0.228, 2.865, 12.795], [9.341, 10.397, 11.524], [7.662, 1.863, 11.14], [2.436, 0.453, 14.1]]}, "run_times": ["melt and quench of 2 cells with the learned potential PET-MAD, 64 runs (164 atoms): 2,238 to 6,788 s each on 4 vCPUs (AMD EPYC, Intel Xeon).", "r²SCAN relaxation, 128 runs (164 atoms): 142 to 1,430 s each on 16 vCPUs (AMD EPYC, Intel Xeon).", "HSE06 single point, 4 runs (164 atoms): 454 to 847 s each on 16 vCPUs (AMD EPYC, Intel Xeon)."]}